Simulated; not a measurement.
{"formula": "Cd4Te3Se", "space_group": "P-43m", "property": "vacancy", "of": {"defect": "Te vacancy", "charge": 0}, "method": {"name": "r²SCAN+rVV10 supercell, relaxed in a fixed cell", "program": "dft", "known_error": "In 25 pure metals the vacancy's energy was 0.3 eV from the measured one on average and up to 1.1 eV off, and five vacancies other than O's in compounds with a gap were 0.2 to 1.1 eV too low; no alloy or metallic compound was checked, and of magnetic compounds only two oxides, whose O vacancies were 0.3 and 0.9 eV too high."}, "notes": ["It is in a supercell of 64 atoms that repeats every 12.8 Å.", "In the compound the chemical potential of Te is at most its element's, and wherever it is lower, the vacancy costs less by as much.", "Only the neutral defect was calculated, though in a crystal with a gap a charged one may cost less.", "The values leave out spin–orbit coupling.", "The remaining notes are on the crystal's structure and ground state.", "Without spin–orbit coupling, a narrow gap in r²SCAN+rVV10 of a compound of Sb, Te, Hg or Tl can be too wide as well as too narrow.", "With spin–orbit coupling a gap in r²SCAN+rVV10 is usually too narrow, so it needn't be nearer the real one than the gap without."], "caution": "Some of these results are doubtful; see the notes after them.", "values": {"formation_energy_with_its_atom_put_in_its_element_eV": 2.8, "the_same_with_no_atom_moved_eV": 3.61, "element_as": "trigonal Te (space group P3_121)", "change_of_net_moment_muB": 0.0}, "structure": {"cell": {"a": 6.414}, "sites": [["Cd", "4e", 0.2409, 0.2409, 0.2409], ["Te", "3c", 0, 0.5, 0.5], ["Se", "1a", 0, 0, 0]], "relaxed_in": "r²SCAN+rVV10", "starting_structure": "an ordered model of a disordered alloy, made by putting other elements into a structure from the Materials Project or the Crystallography Open Database and relaxing it with the learned potential PET-OMat"}, "ground_state": {"method": "r²SCAN+rVV10", "program": "dft", "energy_above_hull_meV_per_atom": 11, "magnetic_order": "none"}, "notes_on_the_results": {"notes": ["In the unrelaxed cell, electrons or holes crowd the bands, for which our own rough estimate has taken 0.16 eV off. Without such corrections, relaxing gains 0.97 eV.", "Relaxing moves the nearest atoms: 4 Cd by between 0.83 Å inwards and 0.58 Å outwards. The distances that shorten by 0.4 Å or more, to under 3.6 Å, are 2 Cd–Cd from 4.54 to 3.10 Å and 1 Cd–Cd from 4.70 to 3.33 Å.", "The crystal's gap in r²SCAN+rVV10 is 1.02 eV, and the vacancy leaves no level deep in it, and no free electrons or holes. Its filled levels lie in the valence band or near it, so any electrons that it frees lie that low, which doesn't rule out a deep donor.", "A learned potential (PET-OMat) gave DFT its first guess. It also pushed the atoms around this vacancy to look for other minima, and the lowest that it reached in that way led DFT to the form that counts. Such a search can miss a still lower one. Also relaxed: the same site from its first guess, 0.20 eV higher (its largest move is Cd's 0.65 Å and its shortest new contact is Cd–Cd at 3.47 Å)."]}, "run_times": {"this_property": ["The learned potential PET-OMat, relaxations of a supercell with a vacancy (63 atoms, 1 defect position): 34 s on 16 vCPUs (AMD EPYC).", "r²SCAN+rVV10 relaxation in a fixed cell, 4 runs (4 k-points): from 40 s (64 atoms, 5 steps) to 1.8 min (63 atoms, 8 steps) on 16 vCPUs (AMD EPYC), summing to 4.2 min.", "r²SCAN+rVV10 single point, 8 runs (63 atoms): from 28 s (4 k-points) to 2.5 min (3×3×3 k-mesh) on 16 vCPUs (AMD EPYC), summing to 7.9 min.", "r²SCAN+rVV10 single point, 2 runs (8 atoms): 10 s (32 k-points) and 19 s (6×6×6 k-mesh) on 4 vCPUs (AMD EPYC).", "Together these used 3.4 vCPU-hours.", "Its runs, timed or not, include those on the perfect crystal, but not any shared ones behind its element's energy."]}}